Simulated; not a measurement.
{"formula": "LiRu2(P2O7)2", "space_group": "P-1", "property": "band gap", "method": {"name": "HSE06, without phonons or spin–orbit coupling", "program": "dft", "known_error": "In our one test on a magnet of a 4d or 5d metal HSE06's gap was about 2 eV wider than the measured one, and in 44 magnetic insulators of 3d metals it missed by 0.7 eV on average."}, "notes": ["Coordinates of k are in the reciprocal axes of the conventional cell.", "The remaining notes are on the crystal's structure and ground state.", "Without a U, r²SCAN can turn an insulating oxide or halide with moments into a metal.", "r²SCAN can give a metal moments that are too large, or that the real one lacks, and can choose the wrong order."], "caution": "Some of these results are doubtful; see the notes after them.", "structure": {"cell": {"a": 4.796, "b": 6.851, "c": 8.07, "alpha": 91.65, "beta": 92.09, "gamma": 107.19}, "sites": [["Li", "1a", 0, 0, 0], ["Ru", "1b", 0, 0, 0.5], ["Ru", "1e", 0.5, 0.5, 0], ["P", "2i", 0.0298, 0.6419, 0.7637], ["P", "2i", 0.3848, 0.7614, 0.3037], ["O", "2i", 0.1369, 0.8207, 0.6557], ["O", "2i", 0.125, 0.3041, 0.0849], ["O", "2i", 0.186, 0.8992, 0.307], ["O", "2i", 0.1998, 0.5335, 0.3446], ["O", "2i", 0.2818, 0.5596, 0.809], ["O", "2i", 0.377, 0.2003, 0.5593], ["O", "2i", 0.4881, 0.7591, 0.1268]], "relaxed_in": "r²SCAN", "starting_structure": "a calculated one from the Materials Project"}, "values": {"band_gap_eV": 0.31, "gap_type": "direct", "valence_top_at": "zone-boundary point k = (−0.5, 0.5, 0.5)", "conduction_bottom_at": "zone-boundary point k = (−0.5, 0.5, 0.5)", "least_direct_gap_eV": 0.31}, "ground_state": {"method": "r²SCAN", "program": "dft", "energy_above_hull_meV_per_atom": 8, "band_gap_eV": 0.0, "magnetic_order": "ferromagnetic"}, "notes_on_the_results": {"notes": ["Both edges belong to the minority spin.", "The conduction bands are as low at the zone-boundary point k = (0.5, 0, 0), to within 0.01 eV.", "HSE06 can hold up moments and open a false gap in a compound of a 4d or 5d metal that is really a metal, as many ruthenates and molybdates are.", "The remaining notes are on the crystal's structure and ground state.", "The ground state leaves out spin–orbit coupling, which is strong on Ru, and can change or remove the moments, and with them the order and any gap."]}, "run_times": {"this_property": ["HSE06 single point with band energies, 3 runs (21 atoms, 72 k-points, spin-polarised): from 3.4 min (bands at 11 k-points) to 4.7 min (bands at 7 k-points) on 16 vCPUs (Intel Xeon), summing to 12 min.", "PBEsol+U single point, 2 runs (21 atoms, 12 k-points, spin-polarised): 13 to 16 s each on 4 vCPUs (Intel Xeon).", "PBEsol+U search for the lowest filling of the orbitals (21 atoms, 12 k-points, spin-polarised, light settings): 3.8 min on 4 vCPUs (Intel Xeon).", "Together these used 3.4 vCPU-hours."]}}